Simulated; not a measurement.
{"formula": "Sr3Ca3SnS8", "space_group": "R-3m", "property": "Seebeck coefficient against doping and temperature", "of": {"carriers": "holes"}, "method": {"name": "Boltzmann equation at a constant relaxation time, on HSE06's bands with spin–orbit coupling", "program": "The DFT code and BoltzTraP2 26.3.1", "known_error": "In our only tests with gaps over 1 eV in r²SCAN, on three oxides and TiCoSb, whose gaps reach 2.2 eV, it fell short of all 14 measured coefficients, typically by a third. Our tests had bands that were fitted to HSE06's levels at fewer k-points."}, "notes": ["Each mass is that of one parabolic band with as many holes and the same conductivity or Seebeck coefficient.", "The values without an axis are for grains of all orientations side by side.", "While one sign of carrier conducts, the coefficient depends on how the relaxation time changes with energy, and not on its length. The second set of values has scattering in proportion to the density of states, which in doped crystals missed measurements by more, nearly always falling short, and sometimes had the wrong sign.", "Doping only moves the Fermi level in the static crystal's bands, which is crude at 10²¹ per cm³. Phonon drag and polarons are left out, and whether the crystal can be so doped or so heated isn't calculated.", "The remaining notes are on the crystal's structure and ground state.", "The gap in r²SCAN+rVV10 is typically 20 to 30% too narrow, by our tests."], "values": {"net_doping_per_cm3": [1e+18, 1e+19, 1e+20, 1e+21], "seebeck_coefficient_microvolt_per_K": {"300 K": [554, 358, 179, 86], "600 K": [687, 489, 299, 145], "900 K": [758, 560, 364, 184]}, "seebeck_coefficient_with_scattering_by_density_of_states_microvolt_per_K": {"300 K": [480, 285, 111, 9], "600 K": [586, 388, 197, 46], "900 K": [657, 458, 263, 89]}, "seebeck_coefficient_by_axis_microvolt_per_K": {"a": {"300 K": [553, 357, 179, 87], "600 K": [687, 489, 299, 145], "900 K": [758, 560, 365, 184]}, "c": {"300 K": [556, 360, 180, 86], "600 K": [687, 489, 298, 144], "900 K": [758, 560, 364, 183]}}, "conductivity_over_relaxation_time_1e18_per_ohm_m_s": {"300 K": [0.024, 0.24, 2.3, 18], "600 K": [0.019, 0.19, 1.8, 15], "900 K": [0.014, 0.14, 1.4, 12]}, "conductivity_over_relaxation_time_by_axis_1e18_per_ohm_m_s": {"a": {"300 K": [0.025, 0.25, 2.3, 19], "600 K": [0.02, 0.2, 1.9, 16], "900 K": [0.015, 0.15, 1.5, 13]}, "c": {"300 K": [0.022, 0.22, 2.1, 17], "600 K": [0.018, 0.18, 1.7, 14], "900 K": [0.013, 0.13, 1.3, 11]}}, "fermi_level_below_the_valence_band_top_eV": {"300 K": [-0.1, -0.03, 0.04, 0.17], "600 K": [-0.27, -0.15, -0.02, 0.13], "900 K": [-0.48, -0.3, -0.12, 0.08]}, "conductivity_mass_in_electron_masses": {"300 K": [1.2, 1.2, 1.2, 1.6], "600 K": [1.5, 1.5, 1.5, 1.8], "900 K": [1.9, 1.9, 2.0, 2.3]}, "seebeck_mass_in_electron_masses": {"300 K": [1.6, 1.6, 1.7, 3.0], "600 K": [2.2, 2.2, 2.3, 2.9], "900 K": [2.6, 2.6, 2.6, 2.8]}, "highest_power_factor_over_relaxation_time_1e10_W_per_m_K2_s": {"300 K": 13, "600 K": 32, "900 K": 42}, "doping_at_that_power_factor_per_cm3": {"300 K": 1e+21, "600 K": 1e+21, "900 K": 1e+21}, "seebeck_coefficient_at_that_power_factor_microvolt_per_K": {"300 K": 86, "600 K": 145, "900 K": 184}, "with_a_coefficient_of_at_least_100_microvolt_per_K": {"highest_power_factor_over_relaxation_time_1e10_W_per_m_K2_s": {"300 K": 11}, "doping_at_that_power_factor_per_cm3": {"300 K": 6e+20}, "seebeck_coefficient_at_that_power_factor_microvolt_per_K": {"300 K": 101}}, "gap_of_these_bands_eV": 2.06}, "structure": {"cell": {"a": 8.135, "c": 20.4}, "sites": [["Sr", "9d", 0.5, 0, 0.5], ["Ca", "9e", 0.5, 0, 0], ["Sn", "3a", 0, 0, 0], ["S", "6c", 0, 0, 0.2545], ["S", "18h", 0.1533, 0.8467, 0.0721]], "relaxed_in": "r²SCAN+rVV10", "starting_structure": "a calculated one from the Alexandria database"}, "ground_state": {"method": "r²SCAN+rVV10", "program": "dft", "energy_above_hull_meV_per_atom": 38, "magnetic_order": "none"}, "notes_on_the_results": {"notes": ["HSE06's levels were calculated at every k-point. A rough fit to them, from r²SCAN's bands, served only to choose the first of those k-points.", "The bands have a gap of 2.06 eV, against a gap of 1.46 eV in r²SCAN with spin–orbit coupling.", "Within 0.3 eV of their top, the valence bands have maxima at Γ (one valley, shared by 2 bands), at Γ (one valley, 0.12 eV lower), at the zone-boundary point k = (0, 0.5, 1) (3 valleys, 0.17 eV lower) and at Γ (one valley, shared by 2 bands, 0.28 eV lower). Here k is in the reciprocal axes of the conventional cell. Valleys with a barrier of under 15 meV between them count as one. Where two bands cross, the interpolation can make the crossing look like a valley.", "The sums count the calculated bands' states within 1.2 eV of the band edges, with BoltzTraP2's limit on the Fermi function's argument (fd._FD_XMAX) set to 60. For the second set, our script finds the mean squared velocity at each energy in bins of 0.005 meV, on up to eight randomly shifted k-meshes.", "BoltzTraP2 interpolated the bands from 66 k-points that symmetry leaves distinct, and misses further points near the edges by about 2 meV. As a check, the sums were repeated with those further points in the interpolation, with other random shifts. That changes the given tables of Seebeck coefficients and conductivities by 1% or less, with a coefficient's size taken as at least 86 μV/K and at most 500.", "The highest power factor is sought among the dopings of 10¹⁷ to 10²¹ per cm³ that give the coefficient the carriers' own sign, and leave the Fermi level within 0.5 eV of the gap. At 300, 600 and 900 K it is still rising at one of those limits. At 300 K its coefficient is under 100 μV/K in size, so the carriers' own conduction of heat would leave a poor thermoelectric."]}, "run_times": {"this_property": ["r²SCAN single point, 2 runs (15 atoms): 13 s (3×3×3 k-mesh) and 17 s (5×5×5 k-mesh) on 4 vCPUs (AMD EPYC).", "r²SCAN single point with band energies, 2 runs (15 atoms, 3×3×3 k-mesh): 12 s (bands at 3 k-points) and 20 s (bands at 35 k-points) on 4 vCPUs (AMD EPYC).", "r²SCAN+SOC single point with band energies, 5 runs (15 atoms, 3×3×3 k-mesh): from 8 s (bands at 19 k-points) to 47 s (bands at 46 k-points) on 16 vCPUs, summing to 95 s.", "Gaussian-process model of a hybrid's correction to the bands, 3 runs: 1 to 2 s each on 4 vCPUs (AMD EPYC), summing to 5 s.", "HSE06+SOC single point with band energies, 2 runs (15 atoms, 2×2×2 k-mesh, light settings): 1.9 min (bands at 18 k-points) and 4.2 min (bands at 15 k-points) on 16 vCPUs.", "HSE06+SOC single point with band energies (15 atoms, 2×2×2 k-mesh, bands at 90 k-points, light settings): 15 min on 16 vCPUs (Intel Xeon).", "BoltzTraP2, band interpolation and Boltzmann transport, 2 runs (15 atoms, 14 bands): 13 s (66 irreducible k-points) and 13 s (90 irreducible k-points) on 4 vCPUs (AMD EPYC).", "BoltzTraP2, band interpolation and search for valleys (15 atoms, 14 bands, 66 irreducible k-points): 3 s on 4 vCPUs (AMD EPYC).", "Together these used 6.2 vCPU-hours."]}}